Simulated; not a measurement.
{"formula": "AgZnVO4", "space_group": "I-4", "property": "point defect", "of": {"defect": "Al on Zn's site"}, "method": {"name": "HSE06 supercell at one k-point, with the atoms held where r²SCAN left them after a search in PBEsol, and corrected for its size", "program": "VASP 6.6.1, with our DFT code for the band gap and the permittivities, and pydefect 0.10.1 for the correction"}, "notes": ["Charges from +1 to −1 were calculated, in a supercell of 56 atoms whose images lie 10.2 Å apart. There, at one mean-value k-point, away from Γ, VASP relaxed nine defect structures with PBEsol, and then, with r²SCAN, the best at each charge that the defect held. A relaxation stops, often at its first step in the second functional, once it is predicted to gain under 4 meV more in the first or 8 meV in the second, and that gain is counted. One that runs out of steps may have up to 50 meV left. The size correction (after Kumagai and Oba) uses a static permittivity of 7.2 to 9.7 by axis.", "The remaining notes are on the crystal's structure and ground state.", "r²SCAN puts Cu's and Ag's filled d levels too high, so such a compound's gap is typically 0.8 to 1.5 eV too narrow, and can close."], "caution": "Some of these results are doubtful; see the notes after them.", "values": {"stable_charges": null, "transition_levels": null}, "structure": {"cell": {"a": 5.113, "c": 8.162}, "sites": [["Ag", "2a", 0, 0, 0], ["Zn", "2b", 0, 0, 0.5], ["V", "2c", 0, 0.5, 0.25], ["O", "8g", 0.1582, 0.2746, 0.3704]], "relaxed_in": "r²SCAN", "starting_structure": "a calculated one from the Alexandria database"}, "ground_state": {"method": "r²SCAN", "program": "our DFT code", "energy_above_hull_meV_per_atom": 19, "magnetic_order": "none"}, "notes_on_the_results": {"notes": ["VASP then ran HSE06 on three of the defect's structures and on the perfect cell, with the atoms held. Those are the states that were stable in r²SCAN or might become so, and the hybrid hasn't tested any other charge. The valence-band top is the perfect cell's highest level, moved by r²SCAN's step from its k-point to the true top, and the gap of 3.8 eV is HSE06's by our DFT code.", "Its levels in HSE06 aren't settled, since not every run finished soundly.", "Counting from the valence-band top, the study from r²SCAN's energies, in the same gap, has (+1/0) at 2.92 eV. Not all of that study's levels are settled.", "These further numbers aren't settled. By HSE06's own states, at +1 and 0, (+1/0) lies 0.59 eV below the conduction-band bottom."], "on_the_method": {"known_error": "Twenty donors' levels were 0.13 eV from measured ones on average, but the eight deeper than 0.1 eV were 0.3 off and the worst 1.2."}}, "run_times": {"this_property": ["Our DFT code, r²SCAN single point (7 atoms, 5×5×5 k-mesh): 8 s on 4 vCPUs (Intel Xeon).", "Our DFT code, HSE06 single point with band energies (7 atoms, 5×5×5 k-mesh, bands at 3 k-points): 27 s on 16 vCPUs (AMD EPYC).", "Our DFT code, r²SCAN single point with band energies (7 atoms, 6×6×6 k-mesh, bands at 4 k-points): 11 s on 4 vCPUs (Intel Xeon).", "Our DFT code, r²SCAN DFPT Γ-point phonons, permittivity and Born charges with their ground state (7 atoms, 128 k-points, further k-points of its own for the field's response): 17 s on 16 vCPUs (AMD EPYC).", "pydefect, finite-size charge corrections, 10 runs: 2 s each on 4 vCPUs, summing to 20 s.", "Its runs, timed or not, include those on the perfect crystal, and the semilocal search for the defect's structures."]}}